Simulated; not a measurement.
{"formula": "C13H11ClN2O2", "space_group": "P-1", "property": "refractive index and optical absorption", "method": {"name": "r²SCAN+rVV10 by independent particles, moved to HSE06's gap, without excitons, local fields, phonons or spin–orbit coupling", "program": "dft", "known_error": "In our tests on three crystals of molecules or rare-gas atoms the refractive index was 6 to 9% too high, partly because their relaxed cells are denser than the measured ones."}, "notes": ["Local fields, which are strong in a molecule or a molecular ion, would lower the index most along its bonds, and can halve the birefringence, though they hardly changed a carbonate's.", "The onsets rest on HSE06's gap, which is too narrow in such crystals, and leave out excitons, which lower a real edge and so take back much of that error, or reverse it. In our two tests, that gap lay 0.3 and 0.4 eV above the measured edge of absorption.", "Coordinates of k are in the reciprocal axes of the conventional cell.", "The remaining notes are on the crystal's structure and ground state.", "In a crystal of molecules, the gap in r²SCAN+rVV10 was typically 35 to 45% narrower than by G₀W₀ in our tests."], "structure": {"cell": {"a": 4.857, "b": 9.79, "c": 12.407, "alpha": 104.82, "beta": 95.93, "gamma": 99.66}, "sites": [["C", "2i", 0.0144, 0.0459, 0.3591], ["C", "2i", 0.098, 0.3981, 0.7699], ["C", "2i", 0.1175, 0.3619, 0.9554], ["C", "2i", 0.155, 0.7305, 0.0818], ["C", "2i", 0.1612, 0.693, 0.2673], ["C", "2i", 0.1749, 0.8566, 0.6659], ["C", "2i", 0.2607, 0.7538, 0.5814], ["C", "2i", 0.2893, 0.7552, 0.189], ["C", "2i", 0.287, 0.8676, 0.7772], ["C", "2i", 0.3125, 0.7253, 0.3832], ["C", "2i", 0.4525, 0.6719, 0.6083], ["C", "2i", 0.4761, 0.7864, 0.8056], ["C", "2i", 0.4392, 0.3116, 0.2804], ["H", "2i", 0.0567, 0.2646, 0.5527], ["H", "2i", 0.1102, 0.0627, 0.6539], ["H", "2i", 0.171, 0.037, 0.302], ["H", "2i", 0.1258, 0.0828, 0.4451], ["H", "2i", 0.2092, 0.4544, 0.7176], ["H", "2i", 0.2469, 0.7808, 0.0221], ["H", "2i", 0.2886, 0.3742, 0.2588], ["H", "2i", 0.4218, 0.4953, 0.9035], ["H", "2i", 0.4962, 0.8253, 0.2165], ["H", "2i", 0.4408, 0.2004, 0.1074], ["H", "2i", 0.5196, 0.5976, 0.5406], ["O", "2i", 0.2566, 0.3894, 0.0514], ["O", "2i", 0.4263, 0.2517, 0.599], ["N", "2i", 0.1504, 0.7315, 0.4667], ["N", "2i", 0.2265, 0.4244, 0.8763], ["Cl", "2i", 0.1869, 0.9904, 0.8871]], "relaxed_in": "r²SCAN+rVV10", "starting_structure": "a measured one from the Crystallography Open Database"}, "values": {"refractive_index_at_long_wavelengths": 1.83, "electronic_permittivity": 3.34, "refractive_index_at_589_nm": 1.89, "refractive_index_at_589_nm_by_polarisation": {"at 23° from b": 1.7, "at 18° from a": 1.83, "at 22° from c": 2.11}, "birefringence_at_long_wavelengths": 0.353, "birefringence_at_589_nm": 0.415, "abbe_number": 18, "onset_of_direct_absorption_at_1_per_μm_eV": 4.24, "onset_above_band_gap_eV": 0.04, "onset_of_direct_absorption_at_10_per_μm_eV": 4.28, "direct_absorption_at_589_nm_per_μm": 0, "efficiency_of_an_ideal_solar_cell_0.5_μm_thick_by_direct_absorption_percent": 0.0}, "ground_state": {"method": "r²SCAN+rVV10", "program": "dft", "energy_above_hull_meV_per_atom": 221, "magnetic_order": "none"}, "notes_on_the_results": {"notes": ["Every transition is moved up by 0.82 eV, which makes the least direct gap 4.24 eV, as in HSE06. The band gap in HSE06 is 4.20 eV, and without phonons nothing is absorbed between the two.", "The transition across r²SCAN+rVV10's least direct gap, at a point near k = (0.3, 0.12, 0.25), is weak: its Kane energy 2|p|²/m is 0.20 eV, as a mean over polarisations. The first transition at that point whose mean Kane energy is 1 eV or more lies 0.27 eV higher. But absorption is strong just above that gap, so the transition across the least direct gap doesn't describe the edge.", "Some polarisation reaches 1 per μm at 4.24 eV, and at 4.48 eV all of them do, a spread of 0.23 eV. The first polarisation lies at 36° from a and the last at 33° from b, 86° apart.", "Up to 11 eV, the mean ε₂, smoothed by 0.1 eV, has peaks of 6.2 at 4.6 eV, 4.3 at 5.7 eV and 1.7 at 7.0 eV.", "The remaining notes are on the crystal's structure and ground state.", "Its volume ends 7% smaller than in the measured structure from which it began. The calculation leaves out thermal and zero-point expansion."]}, "run_times": {"this_property": ["HSE06 single point with band energies (58 atoms, 12 k-points, bands at 6 k-points): 26 s on 16 vCPUs (AMD EPYC).", "r²SCAN+rVV10 single point with independent-particle optics (58 atoms, 36 k-points, 18-point k-mesh for the optics, 229 bands, k·p interpolation between the k-points): 69 s on 16 vCPUs (Intel Xeon).", "r²SCAN+rVV10 single point with independent-particle optics (58 atoms, 36 k-points, 1 k-point for the optics, 81 empty bands): 48 s on 16 vCPUs (Intel Xeon).", "Together these used 38 vCPU-minutes."]}}